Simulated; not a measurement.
{"formula": "KHCO2", "space_group": "Cmcm", "property": "refractive index and optical absorption", "method": {"name": "r²SCAN by independent particles, moved to HSE06's gap, without excitons, local fields, phonons or spin–orbit coupling", "program": "dft", "known_error": "In our tests on 54 crystals with direct gaps over 1.2 eV, it missed the refractive index measured below the gap by 3% on average, while Abbe numbers were about a quarter too high, and absorption near the edge was often only half the measured."}, "notes": ["Local fields, which are strong in a molecule or a molecular ion, would lower the index most along its bonds, and can halve the birefringence, though they hardly changed a carbonate's.", "The onsets share the error of HSE06's gap. In our tests on 19 crystals other than halides to which it gave over 6 eV, HSE06 missed the measured gap, mostly an edge of absorption, by 0.65 eV on average, and was usually too narrow.", "Coordinates of k are in the reciprocal axes of the conventional cell.", "The remaining notes are on the crystal's structure and ground state.", "The gap in r²SCAN is typically 20 to 30% too narrow, by our tests."], "values": {"refractive_index_at_long_wavelengths": 1.5, "electronic_permittivity": 2.26, "refractive_index_at_589_nm": 1.52, "refractive_index_at_589_nm_by_polarisation": {"along a": 1.64, "along b": 1.49, "along c": 1.41}, "birefringence_at_long_wavelengths": 0.209, "birefringence_at_589_nm": 0.221, "abbe_number": 62, "onset_of_direct_absorption_at_1_per_μm_eV": 6.96, "onset_above_band_gap_eV": 0.84, "onset_of_direct_absorption_at_10_per_μm_eV": 7.41, "direct_absorption_at_589_nm_per_μm": 0, "efficiency_of_an_ideal_solar_cell_0.5_μm_thick_by_direct_absorption_percent": 0.0}, "structure": {"cell": {"a": 5.895, "b": 6.75, "c": 6.88}, "sites": [["K", "4a", 0, 0, 0], ["H", "4c", 0, 0.4375, 0.25], ["C", "4c", 0, 0.6016, 0.25], ["O", "8g", 0.1897, 0.6872, 0.25]], "relaxed_in": "r²SCAN", "starting_structure": "a calculated one from the Materials Project"}, "ground_state": {"method": "r²SCAN", "program": "dft", "energy_above_hull_meV_per_atom": 96, "magnetic_order": "none"}, "notes_on_the_results": {"notes": ["Every transition is moved up by 1.33 eV, which makes the least direct gap 6.13 eV, as in HSE06. That is also its band gap.", "The transition across r²SCAN's least direct gap, at the zone-boundary point k = (0, 1, 0), is weak: its Kane energy 2|p|²/m is 0.03 eV, as a mean over polarisations (0.00 along a, 0.00 along b and 0.10 along c). The first transition at that point whose mean Kane energy is 1 eV or more lies 1.25 eV higher.", "Direct absorption that is under 1 per μm, but can still matter in a thick piece, begins at the least direct gap of 6.13 eV.", "Some polarisation reaches 1 per μm at 6.61 eV, and at 7.93 eV all of them do, a spread of 1.32 eV. By axis, it is first reached at 7.04 eV along a, 7.93 eV along b and 6.61 eV along c.", "Up to 13 eV, the mean ε₂, smoothed, has peaks of 2.7 at 7.9 eV and 2.2 at 11.1 eV."]}, "run_times": {"this_property": ["HSE06 single point with band energies (10 atoms, 63 k-points, bands at 4 k-points): 11 s on 16 vCPUs (AMD EPYC).", "r²SCAN single point with independent-particle optics, 2 runs (10 atoms, 128 k-points): 8 s (1 k-point for the optics, 20 empty bands) and 96 s (31 empty bands) on 4 vCPUs (AMD EPYC).", "Together these used 9.9 vCPU-minutes."]}}